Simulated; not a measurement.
{"material": "amorphous SiO₂/largely crystalline HfO₂ with an oxide layer of 50% Ag and 50% Lu, at 10.9×10¹⁴ cations/cm²", "family": "thinner and thicker dipole layers between amorphous silica and largely crystalline hafnia", "design": {"dopant": "Lu", "codopant": "Ag", "share": 50, "cations": 12}, "added_cations_1e14_per_cm2": {"Ag": 5.44, "Lu": 5.44}, "method": "Learned potentials made this structure. NEP89 quenched the two films, and PET-MAD relaxed them, and then, with every mass set to 25 u, melted the middle of the stack at 5000 K, held it at 3200 K for 4.5 ps, cooled it to 1400 K in 9 ps and then to 100 K, and relaxed it. r²SCAN at 500 eV (PAW, Γ point, dipole correction) then relaxed it for up to 12 steps, towards 0.12 eV/Å. Atoms tagged 0 stayed where the potentials put them, and those tagged 2 moved as one body. The undoped stacks' and crystalline oxides' values were calculated beforehand in the DFT code, with the same PAW files. A threshold shift is the vacuum step of a blank, which is the same stack with a layer of HfO₂, less this stack's. The blank's layer has as many cations as this one. What HSE06 adds to the blank is taken from a blank with eight. No cell was tested for whether bonds still join the silica to the hafnia.", "check_against_measurements": "At this dose the method failed its check. With La, Al and Y, mean shifts from the blank were 0.37 V off, where predicting no shift gives 0.29, though the three came out in the measured order. From the stack with no layer, which wasn't the check's zero, they were 0.20 V off. The measured values were interpolated or scaled from other doses, and the other elements and quantities are unchecked at this one. No measured shift was compared for Ag. No measured shift was compared for Lu.", "limits": "There is no silicon channel, gate metal or fixed charge, and the layer was put at the interface by hand. The potentials have no explicit long-range electrostatics. PET-MAD's energies favour large dipoles more than r²SCAN's do, so it probably exaggerates differences between layers. The slab's free faces can set its gap. The melt's height is fixed by an assumed volume for each oxide, which the added thickness mostly repeats.", "note": "This is one small glass. Its step scatters from glass to glass by 0.6 to 1.2 V, depending on the layer, so only the mean of many is a prediction. A state's shares are as the DFT code divides it among the atoms, and another division would give other shares.", "zero_of_the_shifts": "The blank only adds HfO₂ to HfO₂, which should shift nothing, yet its vacuum step lies 0.41 ± 0.05 V from that of the stack with no layer, for an unknown cause. So the zero of these shifts is unsure by about that much, and those from the blank were mostly more negative than the measured ones.", "threshold_shift_of_all_cells_V": {"mean": -1.001, "standard_error": 0.092, "cells": 122, "mean_from_the_stack_with_no_layer": -0.573}, "r2SCAN": {"vacuum_step_hafnia_less_silica_eV": -0.584, "slab_gap_eV": 1.803, "highest_filled_state_shares": {"O": 0.37, "Si": 0.01, "Hf": 0.02, "Ag": 0.6, "Lu": 0.01}, "lowest_empty_state_shares": {"O": 0.37, "Si": 0.02, "Hf": 0.02, "Ag": 0.58, "Lu": 0.01}, "threshold_shift_V": -0.825, "largest_force_left_eV_per_angstrom": 0.471, "dopants": {"Ag": {"effective_coordination_number": 3.61, "oxygen_bond_angstrom": 2.358, "share_of_its_oxygens_on_Si": 0.68, "share_of_its_oxygens_on_Hf": 0.55}, "Lu": {"effective_coordination_number": 5.83, "oxygen_bond_angstrom": 2.243, "share_of_its_oxygens_on_Si": 0.3, "share_of_its_oxygens_on_Hf": 0.67}}, "Si_O_Si_bridges": 41, "oxygens_on_one_Si": 14, "O_O_bonds": 0}, "structure_from_the_learned_potentials": {"cell_angstrom": [10.5, 10.5, 30.0], "elements": "O O Si O O O O O O O Si O O O Si Si O O Si Si O O Si Si O O Si O Si Si O Si Si Si Si Si O Si Si O Si O Si O O O O O Si O O O O O O Si O O O O O O O Si O O Si O O O O O Hf O O Hf O O O O O Hf Hf Hf O Hf O O O O Hf O O O Hf O O Hf Hf O O O O O O O Hf O O O Hf Hf Hf O O O O O O O O Hf O O O Hf Hf Hf O Hf O Hf O O Hf O O O O Hf Hf Hf O O O Ag O Ag O O Lu Lu Ag Ag O Ag O O Lu Lu O Lu O O O Ag Lu O", "tags": "010111010010110100001001011111000111000000000101000011110111110111111000211212212211112222212211112211211212211121122121221121121222211211221221111111111111111111111111", "positions_angstrom": [[8.918, 8.432, 8.417], [3.618, 10.247, 12.614], [9.775, 1.052, 7.184], [7.887, 10.068, 10.196], [0.816, 9.063, 12.883], [5.587, 0.541, 11.062], [4.837, 8.443, 8.015], [7.97, 5.481, 14.072], [6.283, 1.078, 8.631], [0.777, 1.049, 6.596], [8.809, 9.692, 14.523], [5.702, 6.305, 5.587], [0.525, 0.558, 11.265], [4.946, 6.571, 10.016], [7.134, 6.383, 6.459], [0.466, 0.2, 12.854], [3.78, 4.45, 5.332], [2.109, 9.531, 5.472], [1.842, 8.138, 6.313], [5.511, 2.351, 7.986], [9.67, 8.236, 11.061], [2.535, 3.349, 7.286], [4.111, 5.93, 5.983], [7.192, 4.939, 12.786], [6.579, 3.515, 7.763], [9.004, 8.19, 13.78], [0.382, 1.562, 10.017], [6.106, 3.736, 13.1], [10.165, 7.932, 12.589], [8.504, 8.587, 9.974], [4.159, 5.885, 7.607], [8.142, 3.76, 7.485], [2.794, 3.078, 8.855], [5.87, 3.099, 14.636], [1.318, 3.97, 16.546], [8.639, 3.412, 10.464], [8.94, 2.442, 6.884], [2.239, 0.499, 6.17], [9.228, 8.556, 6.827], [8.087, 7.658, 6.057], [5.133, 6.892, 8.45], [8.111, 5.044, 6.46], [3.501, 2.99, 6.021], [4.367, 2.756, 9.054], [4.866, 2.257, 6.511], [10.166, 2.892, 10.674], [2.849, 6.98, 5.664], [8.203, 4.489, 11.592], [3.508, 9.333, 8.345], [3.264, 0.193, 7.451], [6.653, 6.576, 8.002], [2.259, 8.384, 7.882], [7.35, 7.532, 10.384], [0.131, 6.427, 12.938], [5.616, 4.387, 15.631], [4.43, 9.914, 11.295], [0.204, 7.961, 6.37], [0.72, 3.002, 17.675], [7.609, 2.17, 10.589], [6.177, 6.129, 12.277], [9.682, 9.898, 15.859], [9.379, 0.222, 13.36], [8.663, 4.085, 8.996], [6.872, 0.813, 10.122], [3.565, 9.692, 9.924], [2.563, 4.276, 9.941], [5.97, 7.211, 11.111], [1.818, 1.864, 9.355], [6.879, 0.228, 19.03], [9.102, 10.183, 6.575], [2.8, 1.732, 5.239], [9.939, 0.973, 8.804], [10.268, 8.046, 24.335], [4.933, 10.46, 21.124], [8.193, 2.799, 20.458], [6.768, 2.798, 24.337], [3.065, 0.031, 19.006], [1.521, 4.092, 24.709], [3.268, 1.323, 22.947], [1.674, 7.9, 20.765], [10.266, 9.298, 22.751], [3.268, 2.797, 24.335], [1.456, 1.41, 18.771], [8.756, 1.189, 19.408], [5.755, 2.577, 17.643], [6.692, 4.229, 20.641], [8.518, 1.653, 24.761], [3.268, 6.574, 22.949], [6.769, 6.573, 22.949], [8.516, 9.342, 24.709], [8.518, 5.461, 23.236], [8.583, 10.213, 20.983], [10.269, 6.576, 22.945], [1.517, 1.651, 24.759], [3.989, 8.724, 17.464], [4.785, 8.55, 19.444], [7.288, 2.505, 15.207], [0.004, 9.111, 20.571], [3.268, 8.047, 24.336], [5.018, 1.651, 24.761], [4.627, 7.036, 16.642], [8.442, 1.939, 17.586], [10.268, 1.324, 22.948], [10.116, 5.092, 19.035], [5.076, 5.365, 21.195], [5.019, 6.901, 24.761], [3.494, 4.134, 20.595], [6.767, 9.297, 22.752], [10.267, 4.048, 22.755], [1.463, 0.661, 16.895], [6.6, 9.304, 20.462], [10.086, 3.972, 20.661], [6.769, 8.046, 24.336], [1.492, 10.471, 21.081], [1.868, 5.397, 17.098], [5.014, 4.092, 24.71], [8.515, 4.093, 24.711], [1.492, 4.889, 20.993], [6.768, 1.324, 22.949], [5.214, 2.894, 20.551], [8.52, 6.901, 24.761], [5.018, 0.211, 23.236], [0.323, 7.476, 15.88], [5.255, 8.528, 11.668], [3.268, 4.047, 22.751], [8.565, 6.39, 18.821], [9.736, 6.087, 15.093], [1.517, 0.211, 23.234], [7.021, 4.978, 18.8], [5.018, 5.461, 23.237], [5.017, 9.341, 24.709], [8.517, 0.212, 23.236], [6.768, 4.046, 22.753], [10.106, 7.723, 19.105], [3.192, 9.27, 20.589], [1.516, 9.342, 24.707], [8.511, 5.99, 16.772], [8.514, 5.33, 21.095], [3.268, 9.296, 22.752], [10.268, 2.797, 24.337], [0.851, 9.155, 16.87], [1.517, 5.462, 23.237], [1.517, 6.901, 24.761], [2.646, 9.26, 15.86], [0.13, 4.343, 15.444], [1.231, 5.198, 11.406], [7.451, 7.725, 19.781], [9.981, 1.877, 15.662], [10.398, 10.334, 18.866], [2.689, 3.277, 15.965], [2.904, 1.103, 15.325], [3.996, 4.986, 17.041], [4.294, 4.122, 11.382], [2.955, 8.419, 13.865], [1.349, 1.049, 13.865], [5.415, 10.005, 13.942], [2.156, 8.201, 18.172], [7.279, 9.887, 14.984], [7.398, 3.832, 17.011], [6.741, 0.849, 16.607], [0.042, 2.125, 20.076], [4.816, 1.364, 19.13], [3.497, 5.386, 19.086], [2.957, 2.606, 19.383], [4.808, 1.906, 14.632], [6.342, 6.861, 15.287], [1.478, 6.339, 19.105], [4.849, 10.463, 16.953]]}, "structure_after_r2SCAN": {"cell_angstrom": [10.5, 10.5, 30.0], "elements": "O O Si O O O O O O O Si O O O Si Si O O Si Si O O Si Si O O Si O Si Si O Si Si Si Si Si O Si Si O Si O Si O O O O O Si O O O O O O Si O O O O O O O Si O O Si O O O O O Hf O O Hf O O O O O Hf Hf Hf O Hf O O O O Hf O O O Hf O O Hf Hf O O O O O O O Hf O O O Hf Hf Hf O O O O O O O O Hf O O O Hf Hf Hf O Hf O Hf O O Hf O O O O Hf Hf Hf O O O Ag O Ag O O Lu Lu Ag Ag O Ag O O Lu Lu O Lu O O O Ag Lu O", "tags": "010111010010110100001001011111000111000000000101000011110111110111111000211212212211112222212211112211211212211121122121221121121222211211221221111111111111111111111111", "positions_angstrom": [[8.918, 8.432, 8.417], [3.51, 10.347, 12.648], [9.775, 1.052, 7.184], [7.952, 10.153, 10.172], [0.822, 8.934, 12.733], [5.592, 0.494, 11.079], [4.837, 8.443, 8.015], [8.031, 5.245, 13.955], [6.283, 1.078, 8.631], [0.777, 1.049, 6.596], [8.682, 9.447, 14.22], [5.702, 6.305, 5.587], [0.535, 0.389, 11.088], [4.916, 6.589, 10.019], [7.134, 6.383, 6.459], [0.381, 0.038, 12.656], [3.78, 4.45, 5.332], [2.109, 9.531, 5.472], [1.842, 8.138, 6.313], [5.511, 2.351, 7.986], [9.651, 8.143, 10.898], [2.535, 3.349, 7.286], [4.111, 5.93, 5.983], [7.192, 4.946, 12.642], [6.579, 3.515, 7.763], [8.973, 7.937, 13.527], [0.382, 1.536, 9.998], [6.074, 3.731, 12.729], [10.182, 7.819, 12.386], [8.454, 8.642, 9.935], [4.159, 5.885, 7.607], [8.142, 3.76, 7.485], [2.794, 3.078, 8.855], [5.926, 2.986, 14.226], [1.431, 3.8, 15.98], [8.645, 3.398, 10.45], [8.94, 2.442, 6.884], [2.239, 0.499, 6.17], [9.228, 8.556, 6.827], [8.087, 7.658, 6.057], [5.133, 6.892, 8.45], [8.111, 5.044, 6.46], [3.501, 2.99, 6.021], [4.367, 2.756, 9.054], [4.866, 2.257, 6.511], [10.149, 2.826, 10.7], [2.849, 6.98, 5.664], [8.234, 4.577, 11.459], [3.508, 9.333, 8.345], [3.264, 0.193, 7.451], [6.653, 6.576, 8.002], [2.259, 8.384, 7.882], [7.192, 7.726, 10.328], [0.189, 6.318, 12.681], [5.704, 4.284, 15.21], [4.35, 9.97, 11.37], [0.204, 7.961, 6.37], [0.812, 2.825, 17.095], [7.565, 2.207, 10.59], [6.257, 6.237, 12.278], [9.53, 9.639, 15.574], [9.267, -0.047, 13.046], [8.663, 4.085, 8.996], [6.854, 0.828, 10.14], [3.571, 9.701, 9.927], [2.593, 4.321, 9.869], [5.892, 7.281, 11.123], [1.821, 1.886, 9.367], [6.953, 0.096, 18.508], [9.102, 10.183, 6.575], [2.8, 1.732, 5.239], [9.939, 0.973, 8.804], [10.338, 7.925, 23.812], [4.997, 10.357, 20.608], [8.278, 2.658, 19.935], [6.838, 2.677, 23.815], [3.122, -0.137, 18.493], [1.591, 3.97, 24.186], [3.338, 1.202, 22.425], [1.75, 7.78, 20.266], [10.336, 9.177, 22.229], [3.338, 2.676, 23.812], [1.542, 1.274, 18.216], [8.824, 1.05, 18.868], [5.843, 2.477, 17.163], [6.74, 4.05, 20.126], [8.588, 1.532, 24.239], [3.338, 6.453, 22.427], [6.839, 6.452, 22.426], [8.586, 9.22, 24.187], [8.588, 5.34, 22.714], [8.663, 10.106, 20.47], [10.339, 6.454, 22.423], [1.587, 1.53, 24.237], [3.996, 8.632, 17.009], [4.849, 8.414, 18.966], [7.38, 2.417, 14.709], [0.083, 8.995, 20.077], [3.338, 7.926, 23.814], [5.088, 1.53, 24.238], [4.595, 6.904, 16.172], [8.513, 1.805, 17.06], [10.337, 1.203, 22.426], [10.208, 4.913, 18.526], [5.147, 5.21, 20.677], [5.089, 6.78, 24.239], [3.558, 3.986, 20.081], [6.837, 9.176, 22.23], [10.337, 3.927, 22.232], [1.581, 0.453, 16.371], [6.665, 9.21, 19.967], [10.169, 3.805, 20.143], [6.839, 7.925, 23.814], [1.565, 10.356, 20.567], [1.945, 5.231, 16.579], [5.084, 3.971, 24.187], [8.584, 3.972, 24.189], [1.564, 4.75, 20.482], [6.838, 1.203, 22.427], [5.267, 2.736, 20.042], [8.59, 6.78, 24.239], [5.088, 0.09, 22.714], [0.461, 7.375, 15.399], [5.089, 8.514, 11.766], [3.338, 3.926, 22.229], [8.628, 6.235, 18.5], [9.823, 5.943, 14.746], [1.587, 0.09, 22.711], [7.053, 4.856, 18.311], [5.088, 5.34, 22.714], [5.087, 9.22, 24.187], [8.586, 0.091, 22.714], [6.838, 3.925, 22.231], [10.162, 7.58, 18.663], [3.264, 9.14, 20.098], [1.586, 9.221, 24.185], [8.632, 5.934, 16.429], [8.588, 5.204, 20.551], [3.338, 9.175, 22.229], [10.338, 2.676, 23.815], [0.848, 9.068, 16.448], [1.587, 5.34, 22.714], [1.587, 6.78, 24.239], [2.767, 9.086, 15.329], [0.236, 4.204, 14.91], [1.354, 5.198, 11.301], [7.515, 7.599, 19.394], [9.98, 1.74, 15.184], [10.479, 10.186, 18.337], [2.805, 3.136, 15.398], [3.024, 0.814, 14.642], [4.074, 4.77, 16.575], [4.249, 4.077, 11.359], [2.549, 7.456, 13.851], [1.112, 1.058, 13.63], [5.075, 8.702, 14.142], [2.165, 8.072, 17.672], [7.136, 9.635, 14.539], [7.505, 3.702, 16.54], [6.758, 0.731, 16.042], [0.126, 1.988, 19.515], [4.879, 1.213, 18.587], [3.558, 5.254, 18.601], [3.036, 2.484, 18.818], [4.952, 1.746, 14.267], [6.678, 6.81, 15.634], [1.542, 6.184, 18.593], [4.892, 10.352, 16.515]]}, "run_times": ["melt and quench of 2 cells with the learned potential PET-MAD, 64 runs (168 atoms): 2,308 to 5,326 s each on 4 vCPUs (AMD EPYC, Intel Xeon).", "r²SCAN relaxation, 125 runs (168 atoms): 147 to 1,434 s each on 16 vCPUs (AMD EPYC, Intel Xeon).", "HSE06 single point, 4 runs (168 atoms): 546 to 1,213 s each on 16 vCPUs (AMD EPYC, Intel Xeon)."]}